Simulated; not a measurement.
{"formula": "C", "space_group": "Fd-3m", "property": "a dopant's or impurity's charge states, levels and formation energy", "of": {"defect": "Mg on C's site"}, "series": ["Guests on C's site in C (Fd-3m)", "Mg on C's site in different crystals"], "results": {"r²SCAN": {"method": {"name": "r²SCAN supercell at one k-point, searched from several starting structures in PBEsol, corrected for its size, and set against HSE06's band edges, with the energies of the states that are stable or nearly so from a larger supercell of 280 atoms", "program": "VASP 6.6.1 for the supercells and the alignment of the band edges, and our DFT code for the host's permittivities, gap in HSE06 and competing phases, with our own scripts for the search, the relaxations and the size correction", "known_error": "As it's run here, against 16 measured levels of s and p elements on a site (12 in Si or Ge), this method was 0.09 eV off on average, or 7% of the gap (34% at worst), where guessing mid-gap is 31% off. That passed our mark. It gave no value for 2 more. The tests of the method as it's run here weren't blind: the calculation, and our rules for which values count, were refined after results on those cases had been seen, though nothing was fitted to them. Formation energies were checked only for 8 interstitial 3d metals in Si, and were 0.43 eV (16%) from measured ones on average, and mostly too low.", "formation_energies": "They are VASP's, all lowered by 0.01 eV, which is our DFT code's difference from it on single points at a charge of −1, each with its own elements. That is because VASP's PAW files here are lighter."}, "values": {"host_band_gap_in_HSE06_eV": 5.3, "stable_charges": [1, 0, -1, -2], "transition_levels": [{"charges": "+1/0", "above_valence_band_eV": 1.48, "below_conduction_band_eV": 3.82}, {"charges": "0/-1", "above_valence_band_eV": 2.25, "below_conduction_band_eV": 3.05}, {"charges": "-1/-2", "above_valence_band_eV": 3.14, "below_conduction_band_eV": 2.16}], "formation_energy_with_fermi_level_at_valence_band_top_eV": {"+2": 10.01, "+1": 9.94, "0": 11.42, "-1": 13.67, "-2": 16.82}, "formation_energy_with_fermi_level_in_mid_gap_eV": 11.02, "growth_for_these_energies": {"favours_the_defect": "most", "chemical_potentials_from_elements_at_0_K_eV": {"Mg": -0.03, "C": 0.12}, "in_equilibrium_with": ["solid Mg₂C₃ from the Materials Project"]}, "unpaired_electrons": {"+1": null, "0": 2, "-1": 1, "-2": 0}, "capture_of_a_carrier": {"charge_before": 0, "captures": "electron", "zero_phonon_line_eV": 3.05, "relaxation_energy_eV": 0.09, "mean_phonon_energy_meV": null, "huang_rhys_factor": null, "classical_barrier_to_nonradiative_capture_eV": null, "emission_peak_if_radiative_eV": 2.96, "emission_width_at_300_K_eV": 0.16}}, "bader_charges": {"method": "Bader's partition of r²SCAN's density in our DFT code, on VASP's structures and spins, in units of e. They are usually much smaller than formal charges.", "by_the_cell's_charge": {"+1": {"guest": 1.6, "atom_that_it_replaces": 0.0, "nearest_neighbours": [{"element": "C", "count": 4, "mean_charge": -0.39, "in_the_perfect_crystal": 0.0}]}, "0": {"guest": 1.6, "atom_that_it_replaces": 0.0, "nearest_neighbours": [{"element": "C", "count": 4, "mean_charge": -0.4, "in_the_perfect_crystal": 0.0}]}, "−1": {"guest": 1.6, "atom_that_it_replaces": 0.0, "nearest_neighbours": [{"element": "C", "count": 4, "mean_charge": -0.41, "in_the_perfect_crystal": 0.0}]}, "−2": {"guest": 1.61, "atom_that_it_replaces": 0.0, "nearest_neighbours": [{"element": "C", "count": 4, "mean_charge": -0.42, "in_the_perfect_crystal": 0.0}]}}}, "second_code": {"method": "Our DFT code repeated the stable states in r²SCAN as single points on VASP's structures and spins, with its own PAW files and its own energies of the elements. It then searched each for a lower electronic state, with the spin free and the atoms held. The structures, the band edges, any change in a larger supercell and any hydrogen-like estimate are taken from the first calculation, so those aren't checked.", "levels_above_valence_band": {"(+1/0)": {"VASP_eV": 1.48, "dft_eV": 1.48, "difference_as_percent_of_the_gap": 0.0}, "(0/−1)": {"VASP_eV": 2.25, "dft_eV": 2.25, "difference_as_percent_of_the_gap": 0.0}, "(−1/−2)": {"VASP_eV": 3.14, "dft_eV": 3.14, "difference_as_percent_of_the_gap": -0.1}}, "formation_energy_from_the_elements_in_mid_gap": {"VASP_eV": 10.89, "dft_eV": 10.88, "difference_as_percent": -0.1}, "search_by_charge": {"+1": "It found no state more than 0.05 eV lower.", "0": "It found no state more than 0.05 eV lower.", "−1": "It found no state more than 0.05 eV lower.", "−2": "It found no state more than 0.05 eV lower."}}, "g0w0": {"method": "Our DFT code ran G₀W₀ from r²SCAN, without spin–orbit coupling, on the host's own cell, with a k-mesh of 6×6×6, and on the defect's closed shells, with the supercell's 128 sites and one k-point. A closed shell's quasiparticle gives the level with the atoms held, and our own code corrects that for the cell's size, taking its charge as a point. VASP's energy of the relaxation that follows is added where an electron leaves, and subtracted where one arrives. A level that takes several electrons at once is the mean of its steps. These levels weren't converged in the cell's size or checked against measurements, and a d or f level can depend strongly on the functional from which G₀W₀ starts.", "host's_gap_eV": 5.78, "levels": {"(−1/−2)": {"r²SCAN's_level_as_percent_of_HSE06's_gap": 59, "G₀W₀'s_level_above_its_valence_band_eV": 3.29, "as_percent_of_its_gap": 57, "steps": [{"from_charge": -2, "to_charge": -1, "G₀W₀'s_level_with_the_atoms_held_eV": 3.46, "r²SCAN's_relaxation_energy_in_the_first_supercell_eV": 0.13, "change_in_a_larger_supercell_eV": -0.3}]}}}}, "HSE06": {"method": {"name": "HSE06 supercell at one k-point, with the atoms relaxed from where r²SCAN left them after a search in PBEsol, and corrected for its size, with r²SCAN's changes of energy in a larger supercell of 280 atoms", "program": "Our DFT code, after the semilocal runs in VASP 6.6.1, with our own scripts for the search, the relaxations and the size correction", "known_error": "As it's run here, against 18 measured levels of s and p elements on a site (13 in Si or Ge), this method was 0.08 eV off on average, or 9% of the gap (36% at worst), and mostly too high, where guessing mid-gap is 32% off. That passed our mark. The tests of the method as it's run here weren't blind: the calculation, and our rules for which values count, were refined after results on those cases had been seen, though nothing was fitted to them."}, "values": {"host_band_gap_eV": 5.3, "stable_charges": [1, 0, -1, -2], "transition_levels": [{"charges": "+1/0", "above_valence_band_eV": 1.36, "below_conduction_band_eV": 3.93}, {"charges": "0/-1", "above_valence_band_eV": 2.07, "below_conduction_band_eV": 3.23}, {"charges": "-1/-2", "above_valence_band_eV": 2.95, "below_conduction_band_eV": 2.35}], "capture_of_a_carrier": {"charge_before": -2, "captures": "hole", "zero_phonon_line_eV": 2.95, "relaxation_energy_eV": 0.11, "mean_phonon_energy_meV": 140, "huang_rhys_factor": 0.8, "classical_barrier_to_nonradiative_capture_eV": 18.82, "emission_peak_if_radiative_eV": 2.84, "emission_width_at_300_K_eV": 0.29}}}, "DD-RSH-CAM": {"method": {"name": "DD-RSH-CAM supercell at one k-point, with the atoms relaxed from where r²SCAN left them after a search in PBEsol, and corrected for its size, with r²SCAN's changes of energy in a larger supercell of 280 atoms", "program": "Our DFT code, after the semilocal runs in VASP 6.6.1, with our own scripts for the search, the relaxations and the size correction", "known_error": "As it's run here, against 16 measured levels of s and p elements on a site (13 in Si or Ge), this method was 0.10 eV off on average, or 10% of the gap (42% at worst), and mostly too high, where guessing mid-gap is 31% off. That passed our mark. It gave no value for 2 more. The tests of the method as it's run here weren't blind: the calculation, and our rules for which values count, were refined after results on those cases had been seen, though nothing was fitted to them."}, "values": {"host_band_gap_eV": 5.56, "stable_charges": [1, 0, -1, -2], "transition_levels": [{"charges": "+1/0", "above_valence_band_eV": 1.56, "below_conduction_band_eV": 4.0}, {"charges": "0/-1", "above_valence_band_eV": 2.26, "below_conduction_band_eV": 3.29}, {"charges": "-1/-2", "above_valence_band_eV": 3.14, "below_conduction_band_eV": 2.42}], "capture_of_a_carrier": {"charge_before": -2, "captures": "hole", "zero_phonon_line_eV": 3.14, "relaxation_energy_eV": 0.11, "mean_phonon_energy_meV": 140, "huang_rhys_factor": 0.8, "classical_barrier_to_nonradiative_capture_eV": 20.13, "emission_peak_if_radiative_eV": 3.02, "emission_width_at_300_K_eV": 0.3}}}}, "agreement": "The functionals r²SCAN, HSE06 and DD-RSH-CAM agree that this defect can turn positive (a donor level) or negative (an acceptor level), and that it is stable at a charge of +1, 0, −1 and −2. A level counts here however deep it is, and needn't dope the crystal. Of the levels that can be compared, (0/−1) differs most: r²SCAN, HSE06 and DD-RSH-CAM put it 42%, 39% and 41% of the way up their gaps, and differ by 3% of the gap. These results aren't independent: the hybrids start from r²SCAN's structures and spins, or from each other's, and try no other charge, and r²SCAN takes HSE06's band edges.", "formation_energy_from_the_elements_in_mid_gap": {"about": "The guest comes from its element at 0 K, and any atom that it replaces returns to its own, so no compound limits their chemical potentials. The Fermi level is in the middle of HSE06's gap, and each method has its own lowest charge there. The elements have r²SCAN's structures and magnetic orders in each method, but for weak moments and moves worth under 0.05 eV, and any change that r²SCAN found in a larger supercell is added in each. Unless it's noted otherwise, the r²SCAN and rev-vdW-DF2 values are VASP's, shifted by our DFT code's difference from it on single points in r²SCAN. The HSE06 value comes from the same code and supercells as its levels, with no dispersion forces. The rev-vdW-DF2 value comes from single points in VASP on r²SCAN's structures and spins, at each charge within 0.5 eV of the lowest in r²SCAN. HSE06's and rev-vdW-DF2's formation energies haven't been checked against measurements.", "r²SCAN": {"program": "VASP, shifted towards our DFT code", "charge": -1, "energy_eV": 10.88}, "HSE06": {"program": "our DFT code", "charge": -1, "energy_eV": 11.15, "by_charge_with_fermi_level_at_valence_band_top_eV": {"+1": 10.37, "0": 11.73, "−1": 13.8, "−2": 16.75}}, "rev-vdW-DF2": {"program": "VASP, shifted towards our DFT code", "charge": -1, "energy_eV": 10.76}, "agreement": {"on_the_sign": "they agree", "spread_eV": 0.39, "spread_as_percent_of_the_mean_size": 4}}, "explaining_quantities": {"about": "These are for the first supercell, and the charges that came out stable, except those whose energy is only an estimate. Each functional relaxes from the last one's structure, and stops once it's predicted to gain under 8 meV more (16 in r²SCAN, after its first step), so distances may be a few hundredths of an Å off its own minimum, or still the last one's. One k-point can split bonds that should be equal, by as much as 6% for a soft centre in a narrow gap, and so a splitting of that size doesn't show a real distortion. A guest's move off its site may be false too. Orbitals are Kohn–Sham ones at the supercell's one k-point, which misses the band edges, and count from that functional's own valence-band top with no correction for the cell's charge, so they aren't transition levels. The nearest atoms needn't all be bonded.", "host_band_edges_on_r²SCAN's_structure_with_the_mean_potentials_aligned": {"r²SCAN": {"valence_band_top_eV": 0.0, "conduction_band_bottom_eV": 4.33}, "HSE06": {"valence_band_top_eV": -0.6, "conduction_band_bottom_eV": 4.7}}, "host_static_permittivity_in_r²SCAN_principal_values": [5.8, 5.8, 5.8], "r²SCAN": {"moments_and_shares": "within VASP's atomic spheres", "nearest_atoms_of_the_replaced_atom_Å": {"C": [1.54, 1.54, 1.54, 1.54]}, "by_charge": {"+1": {"is_settled": false, "nearest_atoms_Å": {"C": [1.85, 1.85, 1.85, 1.86]}, "guest_off_its_site_Å": 0.02, "largest_move_of_a_host_atom_Å": 0.33, "the_cell's_moment_μB": 3, "moment_on_the_guest_μB": 0.19, "highest_filled_orbital": {"eV": 0.17, "percent_on_the_guest": 5}, "lowest_empty_orbital": {"eV": 0.97, "percent_on_the_guest": 11}}, "0": {"nearest_atoms_Å": {"C": [1.82, 1.82, 1.85, 1.85]}, "guest_off_its_site_Å": 0.02, "largest_move_of_a_host_atom_Å": 0.32, "the_cell's_moment_μB": 2, "moment_on_the_guest_μB": 0.13, "highest_filled_orbital": {"eV": 0.97, "percent_on_the_guest": 11}, "lowest_empty_orbital": {"eV": 1.46, "percent_on_the_guest": 10}}, "-1": {"nearest_atoms_Å": {"C": [1.82, 1.82, 1.84, 1.84]}, "guest_off_its_site_Å": 0.02, "largest_move_of_a_host_atom_Å": 0.31, "the_cell's_moment_μB": 1, "moment_on_the_guest_μB": 0.06, "highest_filled_orbital": {"eV": 1.7, "percent_on_the_guest": 11}, "lowest_empty_orbital": {"eV": 1.83, "percent_on_the_guest": 10}}, "-2": {"nearest_atoms_Å": {"C": [1.81, 1.81, 1.81, 1.81]}, "guest_off_its_site_Å": 0.01, "largest_move_of_a_host_atom_Å": 0.27, "the_cell's_moment_μB": 0, "highest_filled_orbital": {"eV": 2.01, "percent_on_the_guest": 11}, "lowest_empty_orbital": {"eV": 5.15, "percent_on_the_guest": 0}}}}, "HSE06": {"moments_and_shares": "Hirshfeld's and Voronoi's, in our DFT code", "nearest_atoms_of_the_replaced_atom_Å": {"C": [1.54, 1.54, 1.54, 1.54]}, "by_charge": {"+1": {"nearest_atoms_Å": {"C": [1.86, 1.86, 1.86, 1.86]}, "guest_off_its_site_Å": 0.03, "largest_move_of_a_host_atom_Å": 0.34, "the_cell's_moment_μB": 3, "moment_on_the_guest_μB": 0.21, "highest_filled_orbital": {"eV": 0.15, "percent_on_the_guest": 4}, "lowest_empty_orbital": {"eV": 1.71, "percent_on_the_guest": 8}}, "0": {"nearest_atoms_Å": {"C": [1.84, 1.84, 1.86, 1.86]}, "guest_off_its_site_Å": 0.03, "largest_move_of_a_host_atom_Å": 0.33, "the_cell's_moment_μB": 2, "moment_on_the_guest_μB": 0.14, "highest_filled_orbital": {"eV": 1.2, "percent_on_the_guest": 9}, "lowest_empty_orbital": {"eV": 2.19, "percent_on_the_guest": 8}}, "-1": {"nearest_atoms_Å": {"C": [1.82, 1.82, 1.84, 1.85]}, "guest_off_its_site_Å": 0.01, "largest_move_of_a_host_atom_Å": 0.32, "the_cell's_moment_μB": 1, "moment_on_the_guest_μB": 0.07, "highest_filled_orbital": {"eV": 1.83, "percent_on_the_guest": 8}, "lowest_empty_orbital": {"eV": 2.56, "percent_on_the_guest": 8}}, "-2": {"nearest_atoms_Å": {"C": [1.82, 1.82, 1.83, 1.83]}, "guest_off_its_site_Å": 0.01, "largest_move_of_a_host_atom_Å": 0.28, "the_cell's_moment_μB": 0, "highest_filled_orbital": {"eV": 2.08, "percent_on_the_guest": 8}, "lowest_empty_orbital": {"eV": 6.15, "percent_on_the_guest": 0}}}}, "DD-RSH-CAM": {"moments_and_shares": "Hirshfeld's and Voronoi's, in our DFT code", "nearest_atoms_of_the_replaced_atom_Å": {"C": [1.54, 1.54, 1.54, 1.54]}, "by_charge": {"+1": {"nearest_atoms_Å": {"C": [1.86, 1.86, 1.86, 1.86]}, "guest_off_its_site_Å": 0.03, "largest_move_of_a_host_atom_Å": 0.33, "the_cell's_moment_μB": 3, "moment_on_the_guest_μB": 0.21, "highest_filled_orbital": {"eV": 0.12, "percent_on_the_guest": 4}, "lowest_empty_orbital": {"eV": 2.11, "percent_on_the_guest": 8}}, "0": {"nearest_atoms_Å": {"C": [1.84, 1.84, 1.85, 1.85]}, "guest_off_its_site_Å": 0.03, "largest_move_of_a_host_atom_Å": 0.33, "the_cell's_moment_μB": 2, "moment_on_the_guest_μB": 0.14, "highest_filled_orbital": {"eV": 1.19, "percent_on_the_guest": 9}, "lowest_empty_orbital": {"eV": 2.58, "percent_on_the_guest": 8}}, "-1": {"nearest_atoms_Å": {"C": [1.82, 1.82, 1.84, 1.85]}, "guest_off_its_site_Å": 0.01, "largest_move_of_a_host_atom_Å": 0.32, "the_cell's_moment_μB": 1, "moment_on_the_guest_μB": 0.07, "highest_filled_orbital": {"eV": 1.81, "percent_on_the_guest": 8}, "lowest_empty_orbital": {"eV": 2.96, "percent_on_the_guest": 8}}, "-2": {"nearest_atoms_Å": {"C": [1.82, 1.82, 1.82, 1.82]}, "guest_off_its_site_Å": 0.01, "largest_move_of_a_host_atom_Å": 0.28, "the_cell's_moment_μB": 0, "highest_filled_orbital": {"eV": 2.05, "percent_on_the_guest": 8}, "lowest_empty_orbital": {"eV": 6.43, "percent_on_the_guest": 0}}}}}, "structure": {"host": {"relaxed_in": "r²SCAN", "relaxed_by": "our DFT code", "origin_choice": 2, "cell": {"a": 3.56}, "sites": [["C", "8a", 0.125, 0.125, 0.125]], "starting_structure": "a measured one from the Crystallography Open Database"}, "defect_in_r²SCAN": {"supercell_vectors_Å": [[7.119, -7.119, 0.0], [7.119, 0.0, 7.119], [0.0, -7.119, 7.119]], "the_16_nearest_atoms_from_the_guest_by_charge_Å": {"+1, not settled": [["C", -1.08, 1.06, 1.06], ["C", -1.08, -1.06, -1.07], ["C", 1.06, -1.08, 1.08], ["C", 1.06, 1.08, -1.08], ["C", 1.78, -0.01, 1.8], ["C", 1.78, -1.8, 0.0], ["C", 1.78, 1.81, -0.01], ["C", 1.78, 0.01, -1.81], ["C", -0.01, -1.8, 1.8], ["C", -0.03, 1.81, 1.8], ["C", -0.03, -1.8, -1.81], ["C", -0.01, 1.81, -1.81], ["C", -1.82, -1.8, -0.02], ["C", -1.82, 0.01, 1.8], ["C", -1.82, 1.81, 0.01], ["C", -1.82, -0.01, -1.81]], "0": [["C", 1.06, -1.05, 1.05], ["C", 1.06, 1.05, -1.05], ["C", -1.05, 1.07, 1.07], ["C", -1.05, -1.07, -1.07], ["C", -1.78, 1.8, 0.01], ["C", -1.78, -1.8, -0.01], ["C", -1.78, 0.01, 1.8], ["C", -1.78, -0.01, -1.8], ["C", 0.01, 1.8, 1.8], ["C", 0.01, -1.8, -1.8], ["C", 0.05, -1.81, 1.81], ["C", 0.04, 1.81, -1.81], ["C", 1.82, 1.8, -0.02], ["C", 1.82, -1.8, 0.02], ["C", 1.82, -0.02, 1.8], ["C", 1.82, 0.02, -1.8]], "-1": [["C", 1.07, 1.04, -1.05], ["C", 1.07, -1.04, 1.05], ["C", -1.06, -1.06, -1.07], ["C", -1.06, 1.06, 1.07], ["C", 0.01, 1.79, 1.79], ["C", 0.01, -1.79, -1.8], ["C", -1.79, 1.8, 0.01], ["C", -1.79, -1.81, -0.02], ["C", -1.79, 0.01, 1.81], ["C", -1.79, -0.02, -1.81], ["C", 0.05, 1.8, -1.81], ["C", 0.06, -1.81, 1.81], ["C", 1.83, -1.8, 0.03], ["C", 1.83, 1.8, -0.03], ["C", 1.83, 0.03, -1.8], ["C", 1.83, -0.03, 1.8]], "-2": [["C", -1.04, 1.05, 1.05], ["C", -1.03, -1.05, -1.05], ["C", 1.06, 1.04, -1.04], ["C", 1.06, -1.04, 1.04], ["C", -1.79, 0.03, 1.8], ["C", -1.79, -0.03, -1.8], ["C", -1.79, -1.8, -0.03], ["C", -1.79, 1.8, 0.03], ["C", 0.04, 1.8, -1.8], ["C", 0.04, -1.8, 1.8], ["C", -0.02, 1.8, 1.8], ["C", -0.02, -1.8, -1.8], ["C", 1.81, -0.03, 1.8], ["C", 1.81, 1.8, -0.03], ["C", 1.81, 0.03, -1.8], ["C", 1.81, -1.8, 0.03]]}}}, "notes": {"on all the methods": ["Charges from +4 to −2 were calculated, in a supercell of 128 atoms whose images lie 10.1 Å apart. There, at one mean-value k-point, away from Γ, VASP relaxed 41 defect structures with PBEsol, and then, with r²SCAN, the best at each charge that the defect held. A relaxation stops, often at its first step in the second functional, once it is predicted to gain under 4 meV more in the first or 8 meV in the second (16 after its first step), and that gain is counted. One that runs out of steps may have up to 50 meV left. The size correction (after Kumagai and Oba) uses a static permittivity of 5.8. Of the structures in PBEsol, 20 began from random distortions, at charges of +2, +1, 0, −1 and −2. Where PBEsol left other forms near the best there, the lowest few were relaxed in r²SCAN too. That stage found no clearly lower state that is counted.", "Only the nearest neighbours are listed, so longer bonds may be left out.", "Every value leaves out spin–orbit coupling, which in r²SCAN hardly changes the host's gap.", "The host was relaxed with its symmetry kept. On a coarser k-mesh that both codes took, VASP's gap with the supercell's PAW files differs from our DFT code's in HSE06 by −0.018 eV (−0.3%), and in DD-RSH-CAM by −0.009 eV (−0.2%).", "DD-RSH-CAM's share of exact exchange comes from the electronic permittivity in r²SCAN, and wasn't made self-consistent. Fitted to the screening in the random-phase approximation on r²SCAN's bands, its inverse range is 1.68 Å⁻¹.", "The search can still miss a lower structure. In 91 settled defects of a random sample, twelve further random starting structures at each charge that they held lowered the least energy at some Fermi level by over 0.1 eV in 11, in r²SCAN's first supercell. The median of those falls was 0.4 eV (17% of the gap), and the largest 1.9 eV. Counting unstable charges too, 27 of 424 states fell by over 0.1 eV. This record's values include no such further random structures.", "To scale any error here, 0.1 eV is 1.9% of this crystal's gap in HSE06. The tests and other runs of ours that the methods' notes cite mostly used earlier builds of the programs."], "on r²SCAN": ["Aligned by the mean electrostatic potential, HSE06's valence-band top lies 0.60 eV below r²SCAN's, and its conduction-band bottom 0.38 eV above r²SCAN's, whose gap is 4.33 eV with the supercell's settings. Unless it is said below, a deep level stays put while those edges move, so its depth changes by that edge's shift.", "With r²SCAN, VASP also relaxed the states that are stable or nearly so in a larger supercell, of 280 atoms whose images lie 12.8 Å apart, and corrected them likewise. That changed their energies by −0.10 eV at +2, −0.18 eV at +1, +0.06 eV at 0, −0.18 eV at −1 and −0.49 eV at −2. The results include those changes, while the structures are the first cell's. Any other charge takes the change of the nearest one that was repeated. Counting from the valence-band top, the first cell alone gave (+2/+1) at 0.03 eV; (+1/0) at 1.23 eV; (0/−1) at 2.50 eV; (−1/−2) at 3.45 eV. A still larger cell might move (+1/0), (0/−1), (−1/−2) and the formation energy by up to as much again, either way.", "At a charge of −2, it has 4 C at 1.81 Å, where C had 4 C at 1.54 Å. At a charge of −1, with one unpaired electron and 54% of the atoms' spin on two C, it has 4 C at 1.83 Å, where C had 4 C at 1.54 Å. At a charge of 0, with two unpaired electrons and 48% of the atoms' spin on two C and one Mg, it has 4 C at 1.82 to 1.85 Å, where C had 4 C at 1.54 Å. At a charge of +1, with three unpaired electrons and 64% of the atoms' spin on four C and one Mg, it has 4 C at 1.85 Å, where C had 4 C at 1.54 Å.", "At a charge of 0 the defect can capture an electron from the conduction-band bottom, which frees 3.05 eV. The atoms then move, by 0.2 amu^½ Å in mass-weighted distance, and give 0.09 eV to phonons, so the emission peaks at 2.96 eV. That relaxation includes its change of +0.05 eV from the first supercell to the larger one in r²SCAN, since that cell changed the two charges' energies unequally. They relax too little within the cell for the phonons' energy to be told from noise, but by a classical estimate the band is 0.16 eV wide at half its height at 300 K. As it came, that energy is 139 meV, for a Huang–Rhys factor of 0.7, which is only for information. The two states' parabolas cross 23.7 eV up, which is the classical barrier to capture without light. Any error in HSE06's gap passes into these energies. With so little relaxation the barrier can't be told from noise either. In our tests of an earlier version of this method in GaN, emission peaks were 0.15 to 0.9 eV too low, or 4 to 26% of its gap.", "The spin isn't settled, since in the first supercell, with one unpaired electron the charge of +1 lies only about 0.08 eV higher than with three.", "With the Fermi level at the valence-band top, the formation energy is 12.94 eV at a charge of +4 and 10.95 eV at +3. By these runs those charges are never stable, and in a larger cell the defect may not keep them.", "The supercell's shape and volume were held, and the strain around this Mg reaches its images, so the formation energies may be too high or too low.", "The size correction reaches 1.5 eV in the first supercell, so the energy at a charge of −2 is less sure. HSE06 often makes so wide a gap too narrow, by a few tenths of an eV or, in the widest, by over 2 eV, so levels may lie further from one edge or both than is given, and one just inside the true gap may be missed. The edges' error also passes into the formation energies of charged states, and of those with a shallow or localised carrier.", "The chemical potentials rest on energies at 0 K in r²SCAN, by our DFT code, of the elements, the host and any competing phases, each relaxed within its symmetry and searched for lower magnetic states in small cells. Those phases were picked from lists of known and predicted crystals by earlier calculations and learned potentials' estimates, so one may have been missed. Unmeasured cells that seem to be only the host with a little of the guest weren't counted.", "Carbon's chemical potential is diamond's own, counted from graphite."], "on HSE06": ["Our DFT code then relaxed the perfect cell and nine of the defect's structures in HSE06, on the same lattice. The perfect cell's atoms hardly moved. The valence-band top is the perfect cell's highest level, moved by HSE06's step from its k-point to the true top, and the gap of 5.3 eV is HSE06's by our DFT code.", "At each structure's end our DFT code searched for a lower electronic state, with the net spin free. The atoms were held in that search, so it can miss a state that is lower only once they have moved. For the states that count it found none more than 0.03 eV lower.", "With r²SCAN, VASP also relaxed the states that are stable or nearly so in a larger supercell, of 280 atoms whose images lie 12.8 Å apart, and corrected them likewise. That changed their energies by −0.10 eV at +2, −0.18 eV at +1, +0.06 eV at 0, −0.18 eV at −1 and −0.49 eV at −2. HSE06 wasn't run in that cell, and its energies at those charges are given the same changes. A still larger cell might move a level by up to as much again, either way. Any other charge takes the change of the nearest one that was repeated.", "As the Fermi level rises through the gap, the defect's charge goes from +1 to 0, then −1, then −2. (+1/0) lies 1.36 eV above the valence-band top and 3.93 eV below the conduction-band bottom. (0/−1) lies 2.07 eV above the valence-band top and 3.23 eV below the conduction-band bottom. (−1/−2) lies 2.95 eV above the valence-band top and 2.35 eV below the conduction-band bottom.", "Counting from the valence-band top, the study from r²SCAN's energies, in the same gap, has (+1/0) at 1.48 eV; (0/−1) at 2.25 eV; (−1/−2) at 3.14 eV.", "At a charge of −2, it has 4 C at 1.82 Å, where C had 4 C at 1.54 Å. At a charge of −1, with one unpaired electron and 50% of the atoms' spin on two C, it has 4 C at 1.82 to 1.85 Å, where C had 4 C at 1.54 Å. At a charge of 0, with two unpaired electrons and 36% of the atoms' spin on two C, it has 4 C at 1.85 Å, where C had 4 C at 1.54 Å. At a charge of +1, with three unpaired electrons and 56% of the atoms' spin on four C and one Mg, it has 4 C at 1.86 Å, where C had 4 C at 1.54 Å.", "The defect's own relaxation in HSE06 gained 0.05 eV at +4, 0.03 eV at +3, 0.05 eV at +2, 0.01 eV at +1, 0.02 eV at 0, 0.00 eV at −1 and 0.02 eV at −2.", "At a charge of −2 the defect can capture a hole from the valence-band top, which frees 2.95 eV. The atoms then move, by 0.3 amu^½ Å in mass-weighted distance, and give 0.11 eV to phonons, so the emission peaks at 2.84 eV. By the forces that set off that motion, the phonons' mean energy is 140 meV, and so the Huang–Rhys factor is 0.8. That makes the band 0.29 eV wide at half its height in the cold, and 0.29 eV at 300 K. The two states' parabolas cross 18.8 eV up, which is the classical barrier to capture without light. Any error in HSE06's gap passes into these energies. Stiff modes rule the phonons' mean energy, so the Huang–Rhys factor is a lower bound. This hybrid's light, as it's calculated here, wasn't checked against measurement.", "HSE06 often makes so wide a gap too narrow, by a few tenths of an eV or, in the widest, by over 2 eV, so levels may lie further from one edge or both than is given, and one just inside the true gap may be missed."], "on DD-RSH-CAM": ["Our DFT code then relaxed the perfect cell and nine of the defect's structures in DD-RSH-CAM, on the same lattice. The perfect cell's atoms hardly moved. The valence-band top is the perfect cell's highest level, moved by DD-RSH-CAM's step from its k-point to the true top, and the gap of 5.6 eV is DD-RSH-CAM's by our DFT code. DD-RSH-CAM's share of exact exchange falls from 100% at short range to 17% at long range, which is the inverse of the crystal's electronic permittivity, and is half way between at 0.3 Å.", "At each structure's end our DFT code searched for a lower electronic state, with the net spin free. The atoms were held in that search, so it can miss a state that is lower only once they have moved. For the states that count it found none more than 0.03 eV lower.", "With r²SCAN, VASP also relaxed the states that are stable or nearly so in a larger supercell, of 280 atoms whose images lie 12.8 Å apart, and corrected them likewise. That changed their energies by −0.10 eV at +2, −0.18 eV at +1, +0.06 eV at 0, −0.18 eV at −1 and −0.49 eV at −2. DD-RSH-CAM wasn't run in that cell, and its energies at those charges are given the same changes. A still larger cell might move a level by up to as much again, either way. Any other charge takes the change of the nearest one that was repeated.", "As the Fermi level rises through the gap, the defect's charge goes from +1 to 0, then −1, then −2. (+1/0) lies 1.56 eV above the valence-band top and 4.00 eV below the conduction-band bottom. (0/−1) lies 2.26 eV above the valence-band top and 3.29 eV below the conduction-band bottom. (−1/−2) lies 3.14 eV above the valence-band top and 2.42 eV below the conduction-band bottom.", "Counting from the valence-band top, the study from r²SCAN's energies, in HSE06's gap of 5.3 eV, has (+1/0) at 1.48 eV; (0/−1) at 2.25 eV; (−1/−2) at 3.14 eV. That puts (+1/0) 3.82 eV, (0/−1) 3.05 eV and (−1/−2) 2.15 eV below HSE06's conduction-band bottom.", "At a charge of −2, it has 4 C at 1.82 Å, where C had 4 C at 1.54 Å. At a charge of −1, with one unpaired electron and 51% of the atoms' spin on two C, it has 4 C at 1.82 to 1.85 Å, where C had 4 C at 1.54 Å. At a charge of 0, with two unpaired electrons and 37% of the atoms' spin on two C, it has 4 C at 1.85 Å, where C had 4 C at 1.54 Å. At a charge of +1, with three unpaired electrons and 56% of the atoms' spin on four C and one Mg, it has 4 C at 1.86 Å, where C had 4 C at 1.54 Å.", "The defect's own relaxation in DD-RSH-CAM gained 0.05 eV at +4, 0.03 eV at +3, 0.05 eV at +2, 0.01 eV at +1, 0.01 eV at 0, 0.00 eV at −1 and 0.01 eV at −2.", "At a charge of −2 the defect can capture a hole from the valence-band top, which frees 3.14 eV. The atoms then move, by 0.3 amu^½ Å in mass-weighted distance, and give 0.11 eV to phonons, so the emission peaks at 3.02 eV. By the forces that set off that motion, the phonons' mean energy is 140 meV, and so the Huang–Rhys factor is 0.8. That makes the band 0.30 eV wide at half its height in the cold, and 0.30 eV at 300 K. The two states' parabolas cross 20.1 eV up, which is the classical barrier to capture without light. Any error in DD-RSH-CAM's gap passes into these energies. Stiff modes rule the phonons' mean energy, so the Huang–Rhys factor is a lower bound. This hybrid's light, as it's calculated here, wasn't checked against measurement."]}, "run_times": ["HSE06 single point, with a search for lower states, in our DFT code, 2 runs (128 atoms): 14 to 15 s each on one H200.", "HSE06 relaxation, with a search for lower states, in our DFT code, 9 runs (128 atoms): 9 to 34 s each on one H200.", "HSE06 band edges of the host in our DFT code (2 atoms): 4 s on 16 vCPUs (AMD EPYC).", "HSE06 relaxation, with a search for lower states, in our DFT code (128 atoms): 3,436 s on 8 vCPUs (Intel Xeon).", "DD-RSH-CAM single point, with a search for lower states, in our DFT code, 2 runs (128 atoms): 19 to 24 s each on one H200.", "DD-RSH-CAM relaxation, with a search for lower states, in our DFT code, 9 runs (128 atoms): 17 to 42 s each on one H200.", "DD-RSH-CAM band edges of the host in our DFT code (2 atoms): 6 s on 16 vCPUs (AMD EPYC).", "DD-RSH-CAM relaxation, with a search for lower states, in our DFT code (128 atoms): 1,412 s on 8 vCPUs (AMD EPYC).", "HSE06 single point of a reference in our DFT code, 2 runs (2 to 4 atoms): 15 to 16 s each on 8 vCPUs (AMD EPYC).", "r²SCAN single point, with a search for lower states, in our DFT code, 5 runs (128 atoms): 60 to 249 s each on 8 vCPUs (AMD EPYC, Intel Xeon).", "r²SCAN single point of a reference in our DFT code, 2 runs (2 to 4 atoms): 4 s each on 8 vCPUs (AMD EPYC).", "G₀W₀ of the host in our DFT code (2 atoms): 8 s on 16 vCPUs (AMD EPYC).", "G₀W₀ of a doped supercell in our DFT code (128 atoms): 133 s on 16 vCPUs (Intel Xeon)."]}